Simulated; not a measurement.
{"formula": "Ba3NiO4", "space_group": "R-3c", "property": "a calculation that gave no result", "of": {"calculation": "the electrons' response", "settings": {"functional": "hse06"}}, "method": {"name": "the electrons' response in HSE06, for the crystal as relaxed in r²SCAN+U (U = 2.4 eV on Ni)", "program": "dft"}, "notes": ["The remaining notes are on the crystal's structure and ground state.", "In our tests on oxides, the gap in r²SCAN with a U missed measured ones by 0.5 eV on average, and was about as often too wide as too narrow.", "r²SCAN+U can choose the wrong magnetic order, or give one to a crystal that really has none."], "caution": "The crystal's structure or ground state is in some doubt; see the notes after the results.", "structure": {"cell": {"a": 7.843, "c": 16.62}, "sites": [["Ba", "18e", 0.416, 0, 0.25], ["Ni", "6a", 0, 0, 0.25], ["O", "6b", 0, 0, 0], ["O", "18e", 0.7673, 0, 0.25]], "relaxed_in": "r²SCAN+U (U = 2.4 eV on Ni)", "starting_structure": "a calculated one from the Materials Project"}, "ground_state": {"method": "r²SCAN+U", "program": "dft", "energy_above_hull_meV_per_atom": 43, "magnetic_order": "ferromagnetic", "kind_of_order_is_decided_in_this_method": false}, "notes_on_the_results": {"notes": ["The electrons, or their response, did not reach self-consistency.", "The remaining notes are on the crystal's structure and ground state.", "The magnetic order is undecided, since the lowest states are too close to rank with confidence.", "The gap depends on the order: in r²SCAN+U and on the same k-points, another state, with opposed spins and no net moment, has a gap that is 0.10 eV wider."]}, "run_times": {"this_calculation": ["HSE06 single point (16 atoms, 3×3×3 k-mesh, spin-polarised): 4.9 min on 16 vCPUs (AMD EPYC).", "HSE06 DFPT permittivity and Born charges with their ground state, stopped by an error, 2 runs (16 atoms, 3×3×3 k-mesh, spin-polarised): 7.1 to 9.0 min each on 16 vCPUs (AMD EPYC).", "Together these used 5.6 vCPU-hours."]}}